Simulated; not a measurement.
{"formula": "CaTh(BO3)2", "space_group": "R-3", "property": "spin–orbit splittings at the band edges", "method": {"name": "r²SCAN with spin–orbit coupling", "program": "dft", "known_error": "In our tests on 11 semiconductors with no atom heavier than tellurium, r²SCAN's split-off energies were typically 5% under the measured ones (in Carrier and Wei, arXiv:cond-mat/0403409), while its gaps are usually too narrow, and its spin splittings have had only one test against measurement (Sakano et al., arXiv:1205.3005)."}, "notes": ["The bands, and so the gap, were made self-consistent with spin–orbit coupling, with no atom moved.", "The crystal has an inversion, which with time reversal keeps every level twofold, so no band's spins are split.", "The remaining notes are on the crystal's structure and ground state.", "The gap in r²SCAN is typically 20 to 30% too narrow, by our tests."], "structure": {"cell": {"a": 5.067, "c": 17.219}, "sites": [["Ca", "3a", 0, 0, 0], ["Th", "3b", 0, 0, 0.5], ["B", "6c", 0, 0, 0.25], ["O", "18f", 0.0012, 0.2726, 0.2488]], "relaxed_in": "r²SCAN", "starting_structure": "a calculated one from the Alexandria database"}, "values": {"r²SCAN_gap_without_the_coupling_eV": 5.43, "r²SCAN_gap_with_the_coupling_eV": 5.43, "valence_top_at": "Γ", "conduction_bottom_at": "Γ", "valence_spin_splitting_meV": 0, "valence_spin_splitting_coefficient_α_eV_Å": 0, "conduction_spin_splitting_meV": 0, "conduction_spin_splitting_coefficient_α_eV_Å": 0}, "ground_state": {"method": "r²SCAN", "program": "dft", "energy_above_hull_meV_per_atom": 54, "magnetic_order": "none"}, "notes_on_the_results": {"notes": ["Without the coupling, neither edge is a threefold level that lies clear of the other bands, so no split-off energy is given."]}, "run_times": {"this_property": ["r²SCAN+SOC single point with band energies (10 atoms, 81 k-points, with a search for the band edges over many further k-points): 11 s on 16 vCPUs (Intel Xeon)."]}}